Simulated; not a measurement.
{"material": "amorphous Sn₅₀Zn₃₄Al₁₆ oxide", "family": "amorphous oxide semiconductors", "design": {"base": "Sn", "second": "Al", "second_percent": 16, "third": "Zn", "third_percent": 34, "fourth": null, "fourth_percent": 0}, "nominal_atomic_percent": {"Al": 6.2, "O": 61.24, "Sn": 19.38, "Zn": 13.18}, "method": "One cell of this glass, which learned potentials quenched from the melt and DFT then relaxed. One cell's values scatter about the glass's. Springs kept the hot anions from pairing. So fast a quench leaves more disorder than a real glass has, and the composition may really crystallise or unmix. VASP then calculated the cells in r²SCAN+rVV10 at one k-point, without spin. A cell counts as relaxed if no force is over 0.15 eV/Å. A learned potential proposes how the ions follow a strain or a field, and directions in which it slides are pinned. That can leave one cell's modulus a fifth too high. The moduli are Voigt's averages, an upper bound. Neighbours are counted within 1.32 times the cation's usual distance to its three nearest anions, and their means are over the cations. The mean bond length averages each kind of bond's median. The formation energy is from the elements' crystals and molecules, whose runs had their own cutoff and k-meshes, with no correction. The electrons' responses are plain r²SCAN's. ε∞ is from our DFT code, by perturbation theory on a 3×3×3 mesh, with the cells as VASP had relaxed them. The ions' part of κ is VASP's, with Born charges from a finite field at one k-point. The spectrum is VASP's, of independent electrons on a 3×3×3 mesh, with the empty bands raised by HSE06's shift. Tauc's line is fitted where α is 30,000 to 200,000 per cm, and no gap is given where it ends well below the cells' lowest transitions. The index is at 633 nm, from our DFT code's ε∞, with that spectrum's dispersion.", "check_against_measurements": {"summary": "Against measurements on dense films and bulk glasses of oxides and oxynitrides, this method's mean error, and its root-mean-square error in a change, were: density 1% low and 5% (45 cases); Young's modulus 18% low and 21% (29 cases); index 1% high and 3% (34 cases); dielectric constant κ 3% low and 37% (76 cases); Tauc gap 13% low and 23% (31 cases, and 1 with no value). Over amorphous materials of all sorts, they were 1% high and 2% for 50 bond lengths, and 1% high and 13% for 53 coordination numbers. No formation energy or thermal conductivity was compared. Those cases had ε∞ from VASP's finite field at one k-point, so the index and κ with our DFT code's ε∞ haven't been compared with measurements.", "properties": {"density": {"bar": "met", "least_change_taken_as_resolved": "12%"}, "Young's modulus": {"bar": "missed, with an error in a change of 21% (23% among films), against a bar of 11% and 64% for predicting no change", "least_change_taken_as_resolved": "26%"}, "refractive index": {"bar": "missed, with an error in a change of 4.1% among films, against a bar of 3.5% and 19% for predicting no change", "least_change_taken_as_resolved": "7%"}, "dielectric constant κ": {"bar": "missed, with an error in a change of 37% (45% among films), against a bar of 15% and 90% for predicting no change", "least_change_taken_as_resolved": "57%"}, "mean bond length": {"bar": "missed, with an error in a change of 2.7% among films, against a bar of 2% and 22% for predicting no change", "least_change_taken_as_resolved": "4%"}, "mean coordination number": {"bar": "missed, with an error in a change of 13% (15% among films), against a bar of 10% and 69% for predicting no change", "least_change_taken_as_resolved": "17%"}}}, "atoms_in_the_cell": {"Al": 6, "O": 60, "Sn": 19, "Zn": 13}, "density_g_per_cm3": 5.971, "youngs_modulus_gpa": 136.998, "mean_coordination": 5.237, "mean_bond_length_angstrom": 2.006, "formation_energy_ev_per_atom": -1.925, "static_dielectric_constant": 15.249, "refractive_index": 2.063, "bulk_modulus_gpa": 117.458, "shear_modulus_gpa": 52.465, "electronic_dielectric_constant": 4.075, "hse06_gap_between_levels_at_gamma_ev": 2.562, "failures": [], "structure_from_the_learned_potential": {"cubic_cell_side_angstrom": 10.578, "positions_angstrom": {"Al": [[9.264, 2.67, 7.017], [1.269, 4.698, 3.767], [1.777, 2.513, 1.935], [8.354, 7.965, 2.951], [3.828, 0.127, 1.301], [0.596, 2.202, 4.857]], "O": [[9.448, 9.979, 8.415], [7.432, 2.88, 6.955], [1.3, 7.501, 10.183], [2.352, 8.618, 4.778], [2.268, 9.806, 0.762], [10.56, 1.498, 6.439], [6.859, 3.734, 3.857], [1.425, 1.239, 8.954], [3.87, 8.64, 8.916], [9.355, 3.256, 5.135], [8.455, 4.579, 1.915], [3.671, 10.133, 6.446], [0.728, 8.257, 2.478], [4.778, 9.243, 3.696], [5.052, 3.343, 9.296], [10.283, 5.754, 4.042], [0.195, 0.483, 3.818], [3.601, 5.956, 10.417], [6.924, 7.04, 3.298], [9.063, 2.08, 8.768], [9.793, 4.337, 7.484], [9.373, 8.47, 4.268], [2.771, 3.639, 3.124], [2.675, 0.934, 2.52], [1.298, 3.911, 5.445], [1.395, 5.471, 2.107], [2.286, 4.113, 8.363], [1.368, 9.295, 7.318], [10.523, 5.328, 10.247], [7.35, 9.414, 2.617], [6.38, 8.905, 7.514], [2.595, 3.438, 0.611], [2.274, 6.078, 4.605], [4.732, 5.585, 3.335], [4.101, 1.217, 10.524], [10.395, 7.096, 6.336], [7.494, 5.74, 5.92], [8.113, 1.232, 2.94], [5.303, 5.983, 8.114], [4.629, 7.291, 5.954], [7.245, 1.938, 0.273], [9.602, 10.222, 0.752], [2.284, 6.544, 7.473], [8.952, 7.432, 1.368], [3.455, 7.275, 2.052], [0.371, 3.064, 3.159], [7.154, 9.478, 10.312], [6.352, 6.584, 0.671], [3.444, 1.861, 7.557], [0.604, 1.545, 0.941], [4.716, 9.221, 0.723], [2.227, 1.445, 5.144], [8.329, 7.028, 8.514], [5.065, 1.353, 4.914], [4.395, 4.046, 5.817], [6.261, 0.771, 8.289], [7.577, 10.566, 5.46], [5.291, 4.227, 1.239], [7.37, 4.431, 9.554], [5.529, 0.739, 2.09]], "Sn": [[2.768, 4.854, 6.539], [3.106, 2.566, 9.39], [3.921, 7.327, 4.075], [0.188, 6.697, 1.097], [0.773, 10.327, 2.006], [6.641, 7.031, 7.189], [8.728, 3.12, 3.192], [0.635, 7.609, 4.484], [6.993, 2.555, 8.921], [1.888, 0.662, 7.042], [6.62, 5.248, 2.496], [3.41, 5.112, 1.743], [5.537, 5.248, 9.905], [7.625, 0.203, 1.141], [3.14, 8.068, 0.137], [3.183, 8.296, 7.066], [9.476, 5.357, 5.848], [10.249, 0.78, 9.729], [6.269, 0.144, 3.926]], "Zn": [[9.21, 10.418, 4.58], [3.742, 2.724, 4.547], [7.843, 7.686, 10.295], [5.013, 0.966, 6.84], [3.226, 10.446, 4.421], [5.511, 9.686, 9.266], [10.239, 8.37, 7.776], [5.746, 8.147, 1.918], [1.622, 5.682, 9.254], [5.413, 2.346, 0.925], [6.35, 3.978, 5.735], [7.762, 10.243, 7.472], [9.041, 5.204, 9.104]]}}, "structure_relaxed_by_dft": {"cubic_cell_side_angstrom": 10.554, "positions_angstrom": {"Al": [[9.243, 2.644, 6.998], [1.266, 4.684, 3.753], [1.775, 2.507, 1.93], [8.335, 7.951, 2.962], [3.819, 0.129, 1.299], [0.582, 2.192, 4.842]], "O": [[9.437, 9.947, 8.424], [7.416, 2.864, 6.938], [1.259, 7.499, 10.157], [2.35, 8.603, 4.754], [2.249, 9.787, 0.767], [10.529, 1.468, 6.423], [6.855, 3.73, 3.84], [1.432, 1.216, 8.938], [3.836, 8.642, 8.894], [9.339, 3.217, 5.115], [8.448, 4.582, 1.9], [3.679, 10.113, 6.416], [0.715, 8.23, 2.48], [4.772, 9.221, 3.68], [5.033, 3.349, 9.262], [10.252, 5.733, 4.016], [0.194, 0.49, 3.813], [3.578, 5.948, 10.381], [6.912, 7.02, 3.316], [9.042, 2.074, 8.751], [9.777, 4.307, 7.47], [9.354, 8.458, 4.28], [2.763, 3.635, 3.115], [2.677, 0.935, 2.516], [1.275, 3.91, 5.436], [1.395, 5.458, 2.097], [2.261, 4.093, 8.34], [1.352, 9.263, 7.279], [10.497, 5.29, 10.235], [7.334, 9.392, 2.618], [6.36, 8.888, 7.507], [2.599, 3.425, 0.609], [2.267, 6.064, 4.592], [4.72, 5.572, 3.323], [4.096, 1.208, 10.491], [10.389, 7.055, 6.327], [7.489, 5.713, 5.898], [8.1, 1.224, 2.937], [5.299, 6.004, 8.098], [4.638, 7.282, 5.933], [7.235, 1.948, 0.281], [9.576, 10.189, 0.764], [2.29, 6.529, 7.462], [8.92, 7.421, 1.373], [3.442, 7.262, 2.041], [0.377, 3.058, 3.148], [7.134, 9.462, 10.289], [6.338, 6.579, 0.665], [3.443, 1.856, 7.53], [0.593, 1.548, 0.944], [4.693, 9.203, 0.715], [2.22, 1.455, 5.129], [8.354, 7.035, 8.471], [5.08, 1.377, 4.9], [4.387, 4.049, 5.804], [6.242, 0.774, 8.288], [7.553, 10.531, 5.472], [5.282, 4.222, 1.232], [7.35, 4.439, 9.522], [5.517, 0.731, 2.083]], "Sn": [[2.753, 4.837, 6.528], [3.094, 2.554, 9.362], [3.918, 7.313, 4.06], [0.168, 6.668, 1.099], [0.754, 10.294, 2.009], [6.636, 7.028, 7.139], [8.714, 3.112, 3.169], [0.635, 7.586, 4.485], [6.973, 2.559, 8.904], [1.889, 0.651, 7.021], [6.607, 5.244, 2.486], [3.403, 5.1, 1.734], [5.518, 5.246, 9.875], [7.604, 0.205, 1.14], [3.114, 8.05, 0.129], [3.181, 8.28, 7.043], [9.47, 5.323, 5.832], [10.227, 0.781, 9.716], [6.262, 0.14, 3.924]], "Zn": [[9.2, 10.408, 4.618], [3.743, 2.72, 4.528], [7.835, 7.679, 10.254], [5.021, 0.966, 6.819], [3.213, 10.432, 4.391], [5.477, 9.686, 9.262], [10.204, 8.31, 7.8], [5.74, 8.138, 1.902], [1.607, 5.667, 9.231], [5.397, 2.343, 0.931], [6.33, 3.95, 5.72], [7.749, 10.218, 7.495], [9.029, 5.191, 9.077]]}}, "run_times": ["melt and quench on the learned potential PET-MAD-S 1.6, 6 runs (98 atoms): 2,135 to 5,301 s each on 16 vCPUs (AMD EPYC, Intel Xeon).", "r²SCAN response to a field in our DFT code, 4 runs (98 atoms): 25 to 30 s each on one H100."]}